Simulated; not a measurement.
{"formula": "Mg3PdAu2Ga3", "space_group": "P-62m", "property": "plasma frequency and Fermi velocity", "method": {"name": "r²SCAN", "program": "The DFT code and BoltzTraP2 26.3.1", "known_error": "In our tests on 28 metals, its plasma frequencies missed the measured ones by 13% in the median and were mostly too high, most of all in the magnets Fe and FeSn, at 1.7 and 2.6 times the measured."}, "notes": ["BoltzTraP2 interpolated the bands from 315 irreducible k-points. The sums over the Fermi surface are at 300 K, without spin–orbit coupling. The plasma frequency is Drude's, unscreened. All electrons are taken to have one mean free path λ, which isn't calculated. Correlations that make electrons heavier are left out."], "values": {"plasma_frequency_eV": 5.7, "rms_fermi_velocity_1e5_m_per_s": 7.93, "resistivity_times_mean_free_path_1e-16_ohm_m2": 13.5, "lowest_plasma_frequency_eV": 5.53, "highest_plasma_frequency_eV": 5.78, "resistivity_times_mean_free_path_along_best_axis_1e-16_ohm_m2": 13.0, "resistivity_times_mean_free_path_along_worst_axis_1e-16_ohm_m2": 13.7}, "structure": {"cell": {"a": 7.364, "c": 3.284}, "sites": [["Mg", "3f", 0.381, 0, 0], ["Pd", "1a", 0, 0, 0], ["Au", "2d", "1/3", "2/3", 0.5], ["Ga", "3g", 0.7251, 0, 0.5]], "relaxed_in": "r²SCAN", "starting_structure": "a calculated one from the Open Quantum Materials Database"}, "ground_state": {"method": "r²SCAN", "program": "dft", "energy_above_hull_meV_per_atom": 0, "magnetic_order": "none"}, "notes_on_the_results": {"notes": ["The plasma frequency is 5.78 eV in the ab plane and 5.53 along c, with a root mean square of 5.70. On their own k-mesh, these sums have 0.34 states per eV and atom at the Fermi level.", "The resistivity times λ is 13.7 × 10⁻¹⁶ Ω m² in the ab plane and 13.0 along c, with a harmonic mean of 13.5."]}, "run_times": {"this_property": ["r²SCAN single point with band energies, 2 runs (9 atoms, 324 k-points): 32 s (bands at 64 k-points) and 32 s (bands at 132 k-points) on 4 vCPUs (AMD EPYC).", "r²SCAN single point with band energies, 3 runs (9 atoms, 324 k-points): from 17 s (bands at 315 k-points) to 36 s (bands at 320 k-points) on 16 vCPUs (AMD EPYC), summing to 74 s.", "BoltzTraP2, band interpolation and Boltzmann transport, 3 runs (9 atoms, 6 bands): from 14 s (64 irreducible k-points) to 20 s (315 irreducible k-points) on 4 vCPUs (AMD EPYC), summing to 48 s.", "Together these used 27 vCPU-minutes."]}}